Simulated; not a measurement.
{"formula": "CdIn2O4", "space_group": "Fd-3m", "property": "an insulator's quasiparticle gap, as photoemission measures it", "method": {"name": "G₀W₀, starting from the crystal as relaxed in r²SCAN", "program": "dft", "settings": {"start": "HSE06"}, "as_run": ["G₀W₀ from HSE06, by the DFT code, on the structure that r²SCAN relaxed in the DFT code, with the screening's full dependence on frequency and without spin–orbit coupling or phonons."], "by_quantity": ["band gap, least direct gap: G₀W₀ from HSE06"], "in_general": "One step of many-body perturbation theory corrects a starting functional's band edges for screened exchange and correlation. Excitons, phonons and spin–orbit coupling, which usually lower absorption edges, are left out. Started from r²SCAN it averaged 0.1 eV above 24 simple solids' measured gaps, and started from HSE06 0.3, scattering by 0.2. From r²SCAN, shallow filled d levels left gaps too narrow, by 1.4 eV in CuCl and 0.5 in ZnO, probably partly because our basis is incomplete. The DFT code calculates the quasiparticle levels. Our own scripts extrapolate them in plane waves and k-points, interpolate the corrections onto the crystal's denser bands, and for heavy atoms may estimate spin–orbit coupling from its effect in r²SCAN.", "caveats": ["It is calculated as a normal spinel, with all the Cd on the tetrahedral sites. Real samples can be partly inverted."]}, "notes": ["G₀W₀ from HSE06, by the DFT code, on the structure that r²SCAN relaxed in the DFT code, with the screening's full dependence on frequency and without spin–orbit coupling or phonons."], "caution": "Some of these results are doubtful; see the notes after them.", "values": {"band_gap_by_G₀W₀_from_HSE06_in_eV": 3.26, "least_direct_gap_by_G₀W₀_from_HSE06_in_eV": 3.35, "excess_of_the_least_direct_gap_over_the_band_gap_by_G₀W₀_from_HSE06_in_eV": 0.08}, "structure": {"origin_choice": 2, "cell": {"a": 9.201}, "sites": [["Cd", "8a", 0.125, 0.125, 0.125], ["In", "16d", 0.5, 0.5, 0.5], ["O", "32e", 0.2631, 0.2631, 0.2631]], "relaxed_in": "r²SCAN", "starting_structure": "a measured one from the Crystallography Open Database"}, "notes_on_the_results": {"notes": ["Band gap by G₀W₀: 3.26 eV, indirect, from L to Γ. The least direct gap is 3.35 eV, at Γ.", "In HSE06, G₀W₀'s two edge states lie 2.53 eV apart. With bare exact exchange in place of HSE06's exchange and correlation they would lie 10.2 eV apart, so screening takes back 6.9 eV. The quasiparticles' weights Z are 0.78 at the top and 0.85 at the bottom.", "Convergence: 27 k-points, with the screening and the empty bands cut off at 100 eV, give an unconverged 2.75 eV. Extrapolating the mesh, from 16 and 27 points, changes that by +0.02 eV. Extrapolating the basis, by runs with harder PAW files and cutoffs of up to 260 eV on a coarser mesh, from r²SCAN, and by a remainder that is fitted to higher cutoffs in small cells, changes it by +0.50 eV. An edge lies between the mesh's points, where the correction is interpolated. The numerical error is about ±0.09 eV, mostly from the basis."], "on_the_method": {"caveats": ["An edge lies between the mesh's points, where the correction is interpolated. The numerical error is about ±0.09 eV, mostly from the basis."], "uncertainty_of_the_calculation": {"band gap": "0.09 eV"}}}, "run_times": {"this_calculation": ["G₀W₀@HSE06 quasiparticle energies with their ground state, 2 runs (14 atoms, 512 bands, 100 eV screening cutoff): 29 s (16 k-points) and 35 s (3×3×3 k-mesh) on 4 vCPUs (AMD EPYC).", "G₀W₀@r²SCAN quasiparticle energies with their ground state, 4 runs (14 atoms, 4 k-points): from 6 s (512 bands, 100 eV screening cutoff) to 39 s (1,940 bands, 260 eV screening cutoff) on 4 vCPUs (AMD EPYC), summing to 71 s.", "r²SCAN single point with band energies (14 atoms, 4×4×4 k-mesh, bands at 4 k-points): 5 s on 4 vCPUs (Intel Xeon 6975P-C).", "r²SCAN+SOC single point with band energies (14 atoms, 4×4×4 k-mesh, with a search for the band edges over many further k-points): 12 s on 16 vCPUs (Intel Xeon).", "Together these used 13 vCPU-minutes."]}}